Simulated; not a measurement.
{"formula": "Ba2CaPt7B2", "space_group": "R-3m", "property": "optical response and colour of a metal", "method": {"name": "r²SCAN", "program": "dft", "known_error": "In our tests on 21 metals, its reflectance near 633 nm missed the measured one by 4 percentage points in the median, but by 19 to 28 in copper, TiN and AuAl₂, and in an earlier test by 38 in VN."}, "notes": ["The spectrum is that of independent particles, without local fields or spin–orbit coupling. The free electrons' damping isn't calculated, but taken as 0.1 eV. The transitions between bands are smeared by 0.1 eV, and their lifetimes, which would smooth peaks and dips, are left out.", "A reflectance is a flat surface's at normal incidence, and the colour is that of its mirror reflection in daylight. They and ε are means over polarisations. The film is free-standing and has that mean ε, and the sunlight is AM1.5G. The sphere is far smaller than the wavelength, and a value for a range is a mean over photon energy.", "The lowest plasmon is taken as the first energy at which ε₁ rises through zero with an ε₂ under 2, or under 5 if that zero is sharp. The strongest peak of energy loss can lie far higher. Over 8 eV ε₁ often grazes zero, so the plasmon can be many eV wide, and another zero could have counted. Its energy hasn't been tested against measurement."], "values": {"unscreened_plasma_energy_of_free_electrons_eV": 2.86, "least_unscreened_plasma_energy_over_polarisations_eV": 2.08, "polarisation_of_plasmon_and_onset": "along c", "lowest_plasmon_eV": 23.21, "interband_onset_eV": null, "reflectance_percent": {"450 nm": 46, "550 nm": 49, "633 nm": 57, "650 nm": 58}, "permittivity_at_633_nm": {"ε1": -4.5, "ε2": 16}, "interband_ε2": {"0.5 eV": 46, "0.75 eV": 39, "1 eV": 46, "1.25 eV": 38, "1.5 eV": 26, "2 eV": 15, "3 eV": 11, "5 eV": 6.7}, "plasmonic_quality_−ε1/ε2_at_633_nm": 0.28, "colour_CIELAB": {"L*": 76, "a*": 3, "b*": 5, "C*": 6}, "sunlight_absorbed_by_an_opaque_piece_percent": 43, "daylight_through_a_10_nm_film_percent": 31, "width_of_hyperbolic_range_eV": 0.0, "absorption_of_a_small_sphere_in_water_um2_per_um3": {"400 to 700 nm": 19, "700 to 1350 nm": 4.7}, "mean_interband_ε2_from_800_to_2500_nm": 39}, "structure": {"cell": {"a": 5.596, "c": 23.697}, "sites": [["Ba", "6c", 0, 0, 0.1424], ["Ca", "3a", 0, 0, 0], ["Pt", "3b", 0, 0, 0.5], ["Pt", "18h", 0.1647, 0.8353, 0.3953], ["B", "6c", 0, 0, 0.3306]], "relaxed_in": "r²SCAN", "starting_structure": "a calculated one from the Open Quantum Materials Database"}, "ground_state": {"method": "r²SCAN", "program": "dft", "energy_above_hull_meV_per_atom": 0, "magnetic_order": "none"}, "notes_on_the_results": {"notes": ["The free electrons' plasma energy is 2.86 eV (2.1 across c and 4.0 along c). The plasmon is given for light polarised along c, where the crystal conducts best. That polarisation's ε₁ first rises through zero at 5.40 eV, but with an ε₂ of 5.2 that is too damped to count as a plasmon. The lowest zero that is sharp, or has little loss, is the plasmon at 23.21 eV.", "For light polarised along c, the ε₂ of the transitions between bands is already over 1 at 0.3 eV, the lowest energy that is looked at, so no onset is given. A clear window, in which it stays under 1 just above the plasmon, is looked for only where the plasmon lies under 5 eV.", "At 633 nm, by axis, ε is −2.1 + 17i across c and −9.3 + 15i along c. Depending on the polarisation, it reflects 54% across c and 64% along c, a contrast of 11 points by the unrounded values.", "The absorption of a small sphere of it in water has no strong, clear peak between 0.5 and 5 eV, but rises to 60 μm² per μm³ by 5 eV. The sphere's plasmon needs ε₁ near −3.5 and a small ε₂.", "From 2.63 eV to 5.40 eV, ε₁ is negative for one polarisation and positive for another, and that is the widest of several such stretches. But to count as hyperbolic it has to be larger in size than ε₂ in both, and no such range is 0.05 eV wide. Within that stretch it comes nearest at 3.09 eV, where ε is 1.5 + 11i across c and −1.6 + 11i along c."]}, "run_times": {"this_property": ["r²SCAN single point with independent-particle optics (12 atoms, 320 k-points, 195 bands, k·p interpolation between the k-points): 2.8 min on 4 vCPUs (AMD EPYC)."]}}